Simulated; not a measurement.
{"material": "amorphous Sr₀.₆Zr₀.₄O₁.₀₂N₀.₂₅ on GaN", "family": "amorphous insulators on GaN and silicon carbide", "design": {"channel": "GaN", "host": "Sr", "guest": "Zr", "share": 0.4, "nitrogen": 0.2}, "what": "one periodic stack of amorphous Sr₀.₆Zr₀.₄O₁.₀₂N₀.₂₅ and GaN(0001), with two interfaces", "formula": "Ga120Sr29Zr19H18N134O55", "method": "Quenched from the melt with the learned potential PET-MAD, and partly relaxed in r²SCAN with the channel's inner planes held. The barriers use this stack's line-up, HSE06 edges for the channel, and dielectric-dependent PBE0 edges for the vibrating glass. The channel is two mirrored halves, whose backs are capped with hydrogen and face each other across a gap.", "check_against_measurements": {"summary": "Barriers for holes were compared with 18 photoemission values from three groups, mostly of simple oxides on GaN. A change of insulator within one group's values was 0.63 eV off, against 1.03 eV for predicting no change, but among the metal oxides alone it was hardly better than predicting no change. Barriers for electrons failed the same check (1.6 eV off, no better than no change), and oxynitrides, the interface's own dipole and the other properties are unchecked.", "properties": {"barrier for holes": {"bar": "missed, with an error in a change of 0.63 eV, where 0.5 was allowed and predicting no change gives 1.03", "least_change_taken_as_resolved": "0.65 eV"}}, "failed": {"barrier for electrons": "an error in a change of 1.63 eV, against a bar of 0.50 and 1.60 for predicting no change"}}, "known_limit": "Against 12 measured cases on GaN and SiC, ten of this method's conduction edges were within about 0.8 eV, as often high as low. MgO's was about 3 eV too low, and that of an oxide of Al and Ti 1.5 eV too high. So a change in the barrier for electrons between insulators was no better than predicting none.", "caveats": ["By our own rule, a cell is partly crystallised if its cations' strongest Bragg peak is over half a perfect crystal's. Glassy ones have 0.15 to 0.4 of it, and some lie between.", "The hybrid's gaps of these glasses can miss those of real films by about 2 eV either way. Silica's is 9.9 eV against a measured 8.9 (Afanas'ev and Stesmans, 2000), and MgO's barriers on GaN are 2.3 eV for holes and 0.1 for electrons, against a measured 1.2 and 2.8 (Supardan and colleagues, 2019)."], "quench_ps": 13.8, "partly_crystallised": false, "strongest_bragg_peak_of_the_cations": 0.269, "barriers_ev": {"electrons": 0.955, "holes": -0.293}, "r2scan_gap_at_one_k_point_ev": 1.458, "largest_force_left_ev_angstrom": 0.075, "structure_from_learned_potential": {"lattice_angstrom": [[9.567, 5.524, 0.0], [-9.567, 5.524, 0.0], [0.0, 0.0, 51.745]], "sites_fractional": [["Ga", 0.9994, 0.497, 0.5357], ["Ga", 0.1594, 0.8261, 0.5477], ["Ga", 0.0021, 0.9999, 0.5433], ["Ga", 0.167, 0.3371, 0.5433], ["Ga", 0.3414, 0.6745, 0.5437], ["Ga", 0.3302, 0.1651, 0.546], ["Ga", 0.4978, 0.5057, 0.5436], ["Ga", 0.6689, 0.8367, 0.5326], ["Ga", 0.5017, 0.0035, 0.5363], ["Ga", 0.669, 0.3363, 0.5469], ["Ga", 0.8352, 0.674, 0.5413], ["Ga", 0.8264, 0.1585, 0.5465], ["N", 0.1686, 0.6675, 0.531], ["N", 0.3291, 0.9963, 0.5321], ["N", 0.1688, 0.1693, 0.5309], ["N", 0.3329, 0.5054, 0.5298], ["N", 0.5022, 0.8382, 0.5273], ["N", 0.4991, 0.3341, 0.5327], ["N", 0.6641, 0.6663, 0.5282], ["N", 0.8383, 0.003, 0.5293], ["N", 0.6683, 0.1711, 0.5302], ["N", 0.8325, 0.5018, 0.5302], ["N", 0.0055, 0.8368, 0.5297], ["N", 0.9922, 0.3256, 0.5302], ["Ga", 0.1687, 0.6693, 0.4923], ["Ga", 0.33, 0.9997, 0.4927], ["Ga", 0.1678, 0.1673, 0.493], ["Ga", 0.3333, 0.5005, 0.4925], ["Ga", 0.498, 0.8327, 0.4897], ["Ga", 0.4996, 0.3326, 0.4939], ["Ga", 0.6659, 0.6636, 0.4907], ["Ga", 0.8376, 0.0038, 0.4913], ["Ga", 0.6694, 0.1697, 0.4922], ["Ga", 0.8312, 0.4996, 0.4919], ["Ga", 0.0016, 0.8344, 0.4926], ["Ga", 0.9994, 0.3304, 0.492], ["N", 0.0, 0.5, 0.4797], ["N", 0.1667, 0.8333, 0.4797], ["N", 0.0, 0.0, 0.4797], ["N", 0.1667, 0.3333, 0.4797], ["N", 0.3333, 0.6667, 0.4797], ["N", 0.3333, 0.1667, 0.4797], ["N", 0.5, 0.5, 0.4797], ["N", 0.6667, 0.8333, 0.4797], ["N", 0.5, 0.0, 0.4797], ["N", 0.6667, 0.3333, 0.4797], ["N", 0.8333, 0.6667, 0.4797], ["N", 0.8333, 0.1667, 0.4797], ["Ga", 0.0, 0.5, 0.4418], ["Ga", 0.1667, 0.8333, 0.4418], ["Ga", 0.0, 0.0, 0.4418], ["Ga", 0.1667, 0.3333, 0.4418], ["Ga", 0.3333, 0.6667, 0.4418], ["Ga", 0.3333, 0.1667, 0.4418], ["Ga", 0.5, 0.5, 0.4418], ["Ga", 0.6667, 0.8333, 0.4418], ["Ga", 0.5, 0.0, 0.4418], ["Ga", 0.6667, 0.3333, 0.4418], ["Ga", 0.8333, 0.6667, 0.4418], ["Ga", 0.8333, 0.1667, 0.4418], ["N", 0.1667, 0.6667, 0.4295], ["N", 0.3333, 1.0, 0.4295], ["N", 0.1667, 0.1667, 0.4295], ["N", 0.3333, 0.5, 0.4295], ["N", 0.5, 0.8333, 0.4295], ["N", 0.5, 0.3333, 0.4295], ["N", 0.6667, 0.6667, 0.4295], ["N", 0.8333, 1.0, 0.4295], ["N", 0.6667, 0.1667, 0.4295], ["N", 0.8333, 0.5, 0.4295], ["N", 0.0, 0.8333, 0.4295], ["N", 1.0, 0.3333, 0.4295], ["Ga", 0.1667, 0.6667, 0.3917], ["Ga", 0.3333, 1.0, 0.3917], ["Ga", 0.1667, 0.1667, 0.3917], ["Ga", 0.3333, 0.5, 0.3917], ["Ga", 0.5, 0.8333, 0.3917], ["Ga", 0.5, 0.3333, 0.3917], ["Ga", 0.6667, 0.6667, 0.3917], ["Ga", 0.8333, 1.0, 0.3917], ["Ga", 0.6667, 0.1667, 0.3917], ["Ga", 0.8333, 0.5, 0.3917], ["Ga", 0.0, 0.8333, 0.3917], ["Ga", 1.0, 0.3333, 0.3917], ["N", 0.0, 0.5, 0.3793], ["N", 0.1667, 0.8333, 0.3793], ["N", 0.0, 0.0, 0.3793], ["N", 0.1667, 0.3333, 0.3793], ["N", 0.3333, 0.6667, 0.3793], ["N", 0.3333, 0.1667, 0.3793], ["N", 0.5, 0.5, 0.3793], ["N", 0.6667, 0.8333, 0.3793], ["N", 0.5, 0.0, 0.3793], ["N", 0.6667, 0.3333, 0.3793], ["N", 0.8333, 0.6667, 0.3793], ["N", 0.8333, 0.1667, 0.3793], ["Ga", 0.0, 0.5, 0.3415], ["Ga", 0.1667, 0.8333, 0.3415], ["Ga", 0.0, 0.0, 0.3415], ["Ga", 0.1667, 0.3333, 0.3415], ["Ga", 0.3333, 0.6667, 0.3415], ["Ga", 0.3333, 0.1667, 0.3415], ["Ga", 0.5, 0.5, 0.3415], ["Ga", 0.6667, 0.8333, 0.3415], ["Ga", 0.5, 0.0, 0.3415], ["Ga", 0.6667, 0.3333, 0.3415], ["Ga", 0.8333, 0.6667, 0.3415], ["Ga", 0.8333, 0.1667, 0.3415], ["N", 0.1667, 0.6667, 0.3291], ["N", 0.3333, 1.0, 0.3291], ["N", 0.1667, 0.1667, 0.3291], ["N", 0.3333, 0.5, 0.3291], ["N", 0.5, 0.8333, 0.3291], ["N", 0.5, 0.3333, 0.3291], ["N", 0.6667, 0.6667, 0.3291], ["N", 0.8333, 1.0, 0.3291], ["N", 0.6667, 0.1667, 0.3291], ["N", 0.8333, 0.5, 0.3291], ["N", 0.0, 0.8333, 0.3291], ["N", 1.0, 0.3333, 0.3291], ["H", 0.3333, 1.0, 0.3094], ["H", 0.1667, 0.1667, 0.3094], ["H", 0.3333, 0.5, 0.3094], ["H", 0.5, 0.8333, 0.3094], ["H", 0.6667, 0.6667, 0.3094], ["H", 0.6667, 0.1667, 0.3094], ["H", 0.8333, 0.5, 0.3094], ["H", 0.0, 0.8333, 0.3094], ["H", 1.0, 0.3333, 0.3094], ["Ga", 0.0108, 0.5016, 0.998], ["Ga", 0.1666, 0.8369, 0.9999], ["Ga", 0.0011, 0.0027, 0.0013], ["Ga", 0.1693, 0.3307, 0.9987], ["Ga", 0.3372, 0.6702, 0.0083], ["Ga", 0.3329, 0.1599, 0.998], ["Ga", 0.5035, 0.5047, 0.9995], ["Ga", 0.6709, 0.8367, 0.9979], ["Ga", 0.4965, 0.9963, 0.0021], ["Ga", 0.6664, 0.333, 0.0073], ["Ga", 0.8385, 0.6731, 0.9976], ["Ga", 0.8358, 0.169, 0.9966], ["N", 0.1688, 0.6702, 0.0128], ["N", 0.3331, 0.9992, 0.0136], ["N", 0.173, 0.1689, 0.0124], ["N", 0.3338, 0.4995, 0.0122], ["N", 0.5066, 0.8337, 0.0139], ["N", 0.4984, 0.3341, 0.0118], ["N", 0.6699, 0.6698, 0.0117], ["N", 0.832, 0.003, 0.0119], ["N", 0.6676, 0.1654, 0.0123], ["N", 0.8382, 0.501, 0.0107], ["N", 0.0005, 0.8341, 0.013], ["N", 0.0026, 0.3325, 0.0114], ["Ga", 0.1647, 0.6674, 0.051], ["Ga", 0.3325, 0.0001, 0.0505], ["Ga", 0.1676, 0.1668, 0.0499], ["Ga", 0.3328, 0.4972, 0.0509], ["Ga", 0.5035, 0.835, 0.0515], ["Ga", 0.4972, 0.3328, 0.0506], ["Ga", 0.6679, 0.6681, 0.0494], ["Ga", 0.8329, 0.0004, 0.0496], ["Ga", 0.6679, 0.1649, 0.0508], ["Ga", 0.8363, 0.503, 0.0501], ["Ga", 0.9998, 0.8336, 0.0502], ["Ga", 0.0, 0.3325, 0.0492], ["N", 0.0, 0.5, 0.0626], ["N", 0.1667, 0.8333, 0.0626], ["N", 0.0, 0.0, 0.0626], ["N", 0.1667, 0.3333, 0.0626], ["N", 0.3333, 0.6667, 0.0626], ["N", 0.3333, 0.1667, 0.0626], ["N", 0.5, 0.5, 0.0626], ["N", 0.6667, 0.8333, 0.0626], ["N", 0.5, 0.0, 0.0626], ["N", 0.6667, 0.3333, 0.0626], ["N", 0.8333, 0.6667, 0.0626], ["N", 0.8333, 0.1667, 0.0626], ["Ga", 0.0, 0.5, 0.1004], ["Ga", 0.1667, 0.8333, 0.1004], ["Ga", 0.0, 0.0, 0.1004], ["Ga", 0.1667, 0.3333, 0.1004], ["Ga", 0.3333, 0.6667, 0.1004], ["Ga", 0.3333, 0.1667, 0.1004], ["Ga", 0.5, 0.5, 0.1004], ["Ga", 0.6667, 0.8333, 0.1004], ["Ga", 0.5, 0.0, 0.1004], ["Ga", 0.6667, 0.3333, 0.1004], ["Ga", 0.8333, 0.6667, 0.1004], ["Ga", 0.8333, 0.1667, 0.1004], ["N", 0.1667, 0.6667, 0.1128], ["N", 0.3333, 1.0, 0.1128], ["N", 0.1667, 0.1667, 0.1128], ["N", 0.3333, 0.5, 0.1128], ["N", 0.5, 0.8333, 0.1128], ["N", 0.5, 0.3333, 0.1128], ["N", 0.6667, 0.6667, 0.1128], ["N", 0.8333, 1.0, 0.1128], ["N", 0.6667, 0.1667, 0.1128], ["N", 0.8333, 0.5, 0.1128], ["N", 0.0, 0.8333, 0.1128], ["N", 1.0, 0.3333, 0.1128], ["Ga", 0.1667, 0.6667, 0.1506], ["Ga", 0.3333, 1.0, 0.1506], ["Ga", 0.1667, 0.1667, 0.1506], ["Ga", 0.3333, 0.5, 0.1506], ["Ga", 0.5, 0.8333, 0.1506], ["Ga", 0.5, 0.3333, 0.1506], ["Ga", 0.6667, 0.6667, 0.1506], ["Ga", 0.8333, 1.0, 0.1506], ["Ga", 0.6667, 0.1667, 0.1506], ["Ga", 0.8333, 0.5, 0.1506], ["Ga", 0.0, 0.8333, 0.1506], ["Ga", 1.0, 0.3333, 0.1506], ["N", 0.0, 0.5, 0.1629], ["N", 0.1667, 0.8333, 0.1629], ["N", 0.0, 0.0, 0.1629], ["N", 0.1667, 0.3333, 0.1629], ["N", 0.3333, 0.6667, 0.1629], ["N", 0.3333, 0.1667, 0.1629], ["N", 0.5, 0.5, 0.1629], ["N", 0.6667, 0.8333, 0.1629], ["N", 0.5, 0.0, 0.1629], ["N", 0.6667, 0.3333, 0.1629], ["N", 0.8333, 0.6667, 0.1629], ["N", 0.8333, 0.1667, 0.1629], ["Ga", 0.0, 0.5, 0.2008], ["Ga", 0.1667, 0.8333, 0.2008], ["Ga", 0.0, 0.0, 0.2008], ["Ga", 0.1667, 0.3333, 0.2008], ["Ga", 0.3333, 0.6667, 0.2008], ["Ga", 0.3333, 0.1667, 0.2008], ["Ga", 0.5, 0.5, 0.2008], ["Ga", 0.6667, 0.8333, 0.2008], ["Ga", 0.5, 0.0, 0.2008], ["Ga", 0.6667, 0.3333, 0.2008], ["Ga", 0.8333, 0.6667, 0.2008], ["Ga", 0.8333, 0.1667, 0.2008], ["N", 0.1667, 0.6667, 0.2131], ["N", 0.3333, 1.0, 0.2131], ["N", 0.1667, 0.1667, 0.2131], ["N", 0.3333, 0.5, 0.2131], ["N", 0.5, 0.8333, 0.2131], ["N", 0.5, 0.3333, 0.2131], ["N", 0.6667, 0.6667, 0.2131], ["N", 0.8333, 1.0, 0.2131], ["N", 0.6667, 0.1667, 0.2131], ["N", 0.8333, 0.5, 0.2131], ["N", 0.0, 0.8333, 0.2131], ["N", 1.0, 0.3333, 0.2131], ["H", 0.3333, 1.0, 0.2328], ["H", 0.1667, 0.1667, 0.2328], ["H", 0.3333, 0.5, 0.2328], ["H", 0.5, 0.8333, 0.2328], ["H", 0.6667, 0.6667, 0.2328], ["H", 0.6667, 0.1667, 0.2328], ["H", 0.8333, 0.5, 0.2328], ["H", 0.0, 0.8333, 0.2328], ["H", 1.0, 0.3333, 0.2328], ["O", 0.844, 0.9232, 0.7323], ["O", 0.0971, 0.1437, 0.779], ["Sr", 0.6928, 0.7676, 0.5948], ["O", 0.1492, 0.0277, 0.6889], ["Zr", 0.8598, 0.954, 0.8951], ["O", 0.5092, 0.2559, 0.7462], ["O", 0.4667, 0.538, 0.8606], ["Sr", 0.4151, 0.5453, 0.6703], ["O", 0.3971, 0.7418, 0.5761], ["O", 0.7979, 0.5588, 0.734], ["Zr", 0.6649, 0.6642, 0.9425], ["N", 0.7888, 0.1079, 0.5811], ["O", 0.1, 0.3646, 0.9138], ["O", 0.4385, 0.5787, 0.7248], ["Sr", 0.8579, 0.6358, 0.8293], ["O", 0.0927, 0.3945, 0.8437], ["O", 0.6867, 0.5954, 0.6248], ["Zr", 0.1417, 0.978, 0.6006], ["N", 0.7325, 0.0306, 0.905], ["Sr", 0.903, 0.5835, 0.6012], ["Sr", 0.8452, 0.0931, 0.7601], ["O", 0.4087, 0.156, 0.8033], ["O", 0.6419, 0.4836, 0.9193], ["Zr", 0.0148, 0.8832, 0.9413], ["Sr", 0.6869, 0.6917, 0.7203], ["O", 0.8313, 0.1654, 0.6897], ["Sr", 0.0852, 0.5452, 0.6553], ["O", 0.5004, 0.5164, 0.9642], ["O", 0.5952, 0.0766, 0.6288], ["Sr", 0.6758, 0.3413, 0.7083], ["O", 0.3717, 0.2346, 0.8837], ["O", 0.3967, 0.8335, 0.9221], ["O", 0.2292, 0.9752, 0.7689], ["N", 0.5898, 0.0434, 0.7787], ["Sr", 0.5703, 0.9238, 0.6614], ["O", 0.0401, 0.5185, 0.9634], ["O", 0.1665, 0.852, 0.9646], ["Sr", 0.3817, 0.8879, 0.6077], ["O", 0.7094, 0.4818, 0.8647], ["N", 0.029, 0.9133, 0.8242], ["Sr", 0.9092, 0.9966, 0.6854], ["O", 0.9161, 0.4648, 0.6936], ["O", 0.0501, 0.0234, 0.6345], ["N", 0.8665, 0.1335, 0.814], ["Sr", 0.3854, 0.3148, 0.9345], ["O", 0.105, 0.6441, 0.743], ["Sr", 0.6896, 0.4463, 0.7733], ["O", 0.9596, 0.6852, 0.6456], ["O", 0.3139, 0.1402, 0.5825], ["Sr", 0.2854, 0.3704, 0.749], ["O", 0.3309, 0.3859, 0.6353], ["Zr", 0.1817, 0.0623, 0.8016], ["Zr", 0.9897, 0.3202, 0.7079], ["Sr", 0.1674, 0.0168, 0.876], ["O", 0.6598, 0.8368, 0.9615], ["O", 0.5478, 0.1291, 0.9292], ["O", 0.4758, 0.9479, 0.9683], ["Zr", 0.0164, 0.2049, 0.9402], ["Zr", 0.6487, 0.0163, 0.9413], ["O", 0.3802, 0.7159, 0.6427], ["Sr", 0.5198, 0.8308, 0.8826], ["O", 0.2336, 0.2416, 0.8258], ["N", 0.8441, 0.6837, 0.9616], ["O", 0.9143, 0.7615, 0.6918], ["Sr", 0.2489, 0.5769, 0.9401], ["N", 0.1423, 0.8137, 0.5841], ["O", 0.0784, 0.2195, 0.724], ["N", 0.1678, 0.7551, 0.6901], ["O", 0.0067, 0.021, 0.9663], ["Sr", 0.2789, 0.1817, 0.6554], ["O", 0.0052, 0.0053, 0.5788], ["Sr", 0.8235, 0.4562, 0.9447], ["Zr", 0.0238, 0.4908, 0.7695], ["Zr", 0.656, 0.0674, 0.8169], ["O", 0.6405, 0.1787, 0.8468], ["O", 0.5472, 0.667, 0.9109], ["O", 0.6266, 0.544, 0.8074], ["Zr", 0.6431, 0.6023, 0.8822], ["O", 0.9036, 0.5084, 0.7952], ["Sr", 0.3167, 0.5413, 0.6032], ["O", 0.2549, 0.9643, 0.6365], ["Sr", 0.018, 0.1941, 0.6068], ["O", 0.1712, 0.4648, 0.6909], ["Sr", 0.5038, 0.3714, 0.6035], ["N", 0.8258, 0.1705, 0.9598], ["O", 0.6246, 0.4879, 0.6806], ["Sr", 0.4938, 0.3348, 0.8364], ["N", 0.6916, 0.341, 0.5826], ["Zr", 0.9818, 0.6419, 0.7121], ["O", 0.9064, 0.3348, 0.7439], ["O", 0.8229, 0.6943, 0.5751], ["Sr", 0.2266, 0.3464, 0.874], ["Sr", 0.304, 0.686, 0.7189], ["O", 0.5032, 0.5421, 0.5779], ["O", 0.8399, 0.7818, 0.916], ["Sr", 0.4924, 0.6433, 0.8189], ["Zr", 0.7612, 0.6476, 0.6595], ["O", 0.6885, 0.7827, 0.6691], ["Zr", 0.8716, 0.9551, 0.8357], ["N", 0.0392, 0.064, 0.9176], ["N", 0.9737, 0.0841, 0.864], ["Zr", 0.4415, 0.0916, 0.7697], ["O", 0.3547, 0.1424, 0.9636], ["N", 0.7643, 0.7928, 0.8635], ["O", 0.6049, 0.8841, 0.8326], ["N", 0.1687, 0.4477, 0.7839], ["Sr", 0.88, 0.2483, 0.866], ["Sr", 0.0879, 0.0041, 0.735], ["Zr", 0.3458, 0.9659, 0.9404], ["Zr", 0.1125, 0.8611, 0.6663], ["O", 0.1612, 0.3593, 0.5773], ["O", 0.9286, 0.3662, 0.6215], ["Zr", 0.7427, 0.2227, 0.6049], ["Sr", 0.5914, 0.2566, 0.8896], ["O", 0.1794, 0.9168, 0.9166], ["Zr", 0.0886, 0.2929, 0.8123], ["O", 0.1864, 0.3333, 0.9629]]}, "structure_after_r2scan": {"lattice_angstrom": [[9.567, 5.524, 0.0], [-9.567, 5.524, 0.0], [0.0, 0.0, 51.745]], "sites_fractional": [["Ga", 0.9987, 0.4962, 0.5362], ["Ga", 0.1568, 0.8243, 0.5476], ["Ga", 0.001, 0.9991, 0.5428], ["Ga", 0.1639, 0.3359, 0.543], ["Ga", 0.3408, 0.6735, 0.5439], ["Ga", 0.3276, 0.1623, 0.546], ["Ga", 0.4943, 0.5011, 0.5436], ["Ga", 0.6679, 0.8363, 0.5336], ["Ga", 0.5013, 0.0025, 0.5373], ["Ga", 0.666, 0.3336, 0.5468], ["Ga", 0.8325, 0.674, 0.5419], ["Ga", 0.8237, 0.1566, 0.5459], ["N", 0.1683, 0.6665, 0.531], ["N", 0.3282, 0.995, 0.532], ["N", 0.168, 0.1691, 0.5307], ["N", 0.331, 0.5038, 0.5298], ["N", 0.5011, 0.8373, 0.5276], ["N", 0.4967, 0.3313, 0.5324], ["N", 0.6608, 0.6647, 0.5285], ["N", 0.837, 0.0015, 0.529], ["N", 0.6667, 0.1702, 0.5299], ["N", 0.8318, 0.502, 0.5307], ["N", 0.0032, 0.8352, 0.5296], ["N", 0.99, 0.3247, 0.5298], ["Ga", 0.1687, 0.6691, 0.4926], ["Ga", 0.3303, 0.9996, 0.493], ["Ga", 0.1678, 0.1675, 0.4931], ["Ga", 0.3331, 0.5004, 0.4927], ["Ga", 0.4982, 0.833, 0.4902], ["Ga", 0.4991, 0.3322, 0.494], ["Ga", 0.6655, 0.6638, 0.4911], ["Ga", 0.8371, 0.0033, 0.4914], ["Ga", 0.6687, 0.1693, 0.4924], ["Ga", 0.8311, 0.4998, 0.4923], ["Ga", 0.0013, 0.8342, 0.4927], ["Ga", 0.999, 0.3305, 0.4921], ["N", 0.0, 0.5, 0.4797], ["N", 0.1667, 0.8333, 0.4797], ["N", 0.0, 0.0, 0.4797], ["N", 0.1667, 0.3333, 0.4797], ["N", 0.3333, 0.6667, 0.4797], ["N", 0.3333, 0.1667, 0.4797], ["N", 0.5, 0.5, 0.4797], ["N", 0.6667, 0.8333, 0.4797], ["N", 0.5, 0.0, 0.4797], ["N", 0.6667, 0.3333, 0.4797], ["N", 0.8333, 0.6667, 0.4797], ["N", 0.8333, 0.1667, 0.4797], ["Ga", 0.0, 0.5, 0.4418], ["Ga", 0.1667, 0.8333, 0.4418], ["Ga", 0.0, 0.0, 0.4418], ["Ga", 0.1667, 0.3333, 0.4418], ["Ga", 0.3333, 0.6667, 0.4418], ["Ga", 0.3333, 0.1667, 0.4418], ["Ga", 0.5, 0.5, 0.4418], ["Ga", 0.6667, 0.8333, 0.4418], ["Ga", 0.5, 0.0, 0.4418], ["Ga", 0.6667, 0.3333, 0.4418], ["Ga", 0.8333, 0.6667, 0.4418], ["Ga", 0.8333, 0.1667, 0.4418], ["N", 0.1667, 0.6667, 0.4295], ["N", 0.3333, 1.0, 0.4295], ["N", 0.1667, 0.1667, 0.4295], ["N", 0.3333, 0.5, 0.4295], ["N", 0.5, 0.8333, 0.4295], ["N", 0.5, 0.3333, 0.4295], ["N", 0.6667, 0.6667, 0.4295], ["N", 0.8333, 1.0, 0.4295], ["N", 0.6667, 0.1667, 0.4295], ["N", 0.8333, 0.5, 0.4295], ["N", 0.0, 0.8333, 0.4295], ["N", 1.0, 0.3333, 0.4295], ["Ga", 0.1667, 0.6667, 0.3917], ["Ga", 0.3333, 1.0, 0.3917], ["Ga", 0.1667, 0.1667, 0.3917], ["Ga", 0.3333, 0.5, 0.3917], ["Ga", 0.5, 0.8333, 0.3917], ["Ga", 0.5, 0.3333, 0.3917], ["Ga", 0.6667, 0.6667, 0.3917], ["Ga", 0.8333, 1.0, 0.3917], ["Ga", 0.6667, 0.1667, 0.3917], ["Ga", 0.8333, 0.5, 0.3917], ["Ga", 0.0, 0.8333, 0.3917], ["Ga", 1.0, 0.3333, 0.3917], ["N", 0.0, 0.5, 0.3793], ["N", 0.1667, 0.8333, 0.3793], ["N", 0.0, 0.0, 0.3793], ["N", 0.1667, 0.3333, 0.3793], ["N", 0.3333, 0.6667, 0.3793], ["N", 0.3333, 0.1667, 0.3793], ["N", 0.5, 0.5, 0.3793], ["N", 0.6667, 0.8333, 0.3793], ["N", 0.5, 0.0, 0.3793], ["N", 0.6667, 0.3333, 0.3793], ["N", 0.8333, 0.6667, 0.3793], ["N", 0.8333, 0.1667, 0.3793], ["Ga", 0.0, 0.5, 0.3415], ["Ga", 0.1667, 0.8333, 0.3415], ["Ga", 0.0, 0.0, 0.3415], ["Ga", 0.1667, 0.3333, 0.3415], ["Ga", 0.3333, 0.6667, 0.3415], ["Ga", 0.3333, 0.1667, 0.3415], ["Ga", 0.5, 0.5, 0.3415], ["Ga", 0.6667, 0.8333, 0.3415], ["Ga", 0.5, 0.0, 0.3415], ["Ga", 0.6667, 0.3333, 0.3415], ["Ga", 0.8333, 0.6667, 0.3415], ["Ga", 0.8333, 0.1667, 0.3415], ["N", 0.1667, 0.6667, 0.3291], ["N", 0.3333, 1.0, 0.3291], ["N", 0.1667, 0.1667, 0.3291], ["N", 0.3333, 0.5, 0.3291], ["N", 0.5, 0.8333, 0.3291], ["N", 0.5, 0.3333, 0.3291], ["N", 0.6667, 0.6667, 0.3291], ["N", 0.8333, 1.0, 0.3291], ["N", 0.6667, 0.1667, 0.3291], ["N", 0.8333, 0.5, 0.3291], ["N", 0.0, 0.8333, 0.3291], ["N", 1.0, 0.3333, 0.3291], ["H", 0.3333, 1.0, 0.3094], ["H", 0.1667, 0.1667, 0.3094], ["H", 0.3333, 0.5, 0.3094], ["H", 0.5, 0.8333, 0.3094], ["H", 0.6667, 0.6667, 0.3094], ["H", 0.6667, 0.1667, 0.3094], ["H", 0.8333, 0.5, 0.3094], ["H", 0.0, 0.8333, 0.3094], ["H", 1.0, 0.3333, 0.3094], ["Ga", 0.011, 0.5002, 0.9977], ["Ga", 0.1652, 0.8359, 0.9997], ["Ga", 0.0005, 0.0017, 0.0011], ["Ga", 0.1686, 0.3286, 0.9982], ["Ga", 0.3366, 0.6702, 0.0076], ["Ga", 0.3329, 0.1583, 0.9974], ["Ga", 0.5021, 0.5031, 0.9993], ["Ga", 0.67, 0.8349, 0.9977], ["Ga", 0.4947, 0.9937, 0.0012], ["Ga", 0.6662, 0.3321, 0.0067], ["Ga", 0.8376, 0.6715, 0.9972], ["Ga", 0.8349, 0.1674, 0.9961], ["N", 0.1683, 0.6699, 0.0128], ["N", 0.3328, 0.9977, 0.0133], ["N", 0.1729, 0.1675, 0.0122], ["N", 0.3327, 0.4989, 0.0121], ["N", 0.5065, 0.833, 0.0138], ["N", 0.498, 0.3329, 0.0117], ["N", 0.6688, 0.6682, 0.0117], ["N", 0.8313, 0.0017, 0.0118], ["N", 0.666, 0.1635, 0.0118], ["N", 0.8386, 0.4998, 0.0108], ["N", 0.9997, 0.8335, 0.0129], ["N", 0.0024, 0.3308, 0.0113], ["Ga", 0.1647, 0.6675, 0.0507], ["Ga", 0.3326, 0.0, 0.0502], ["Ga", 0.1677, 0.1667, 0.0496], ["Ga", 0.3326, 0.4972, 0.0505], ["Ga", 0.5035, 0.835, 0.0512], ["Ga", 0.4972, 0.3326, 0.0502], ["Ga", 0.6678, 0.6681, 0.0492], ["Ga", 0.8327, 0.0003, 0.0493], ["Ga", 0.6676, 0.1645, 0.0503], ["Ga", 0.8363, 0.5028, 0.0498], ["Ga", 0.9996, 0.8336, 0.05], ["Ga", 0.0, 0.3322, 0.049], ["N", 0.0, 0.5, 0.0626], ["N", 0.1667, 0.8333, 0.0626], ["N", 0.0, 0.0, 0.0626], ["N", 0.1667, 0.3333, 0.0626], ["N", 0.3333, 0.6667, 0.0626], ["N", 0.3333, 0.1667, 0.0626], ["N", 0.5, 0.5, 0.0626], ["N", 0.6667, 0.8333, 0.0626], ["N", 0.5, 0.0, 0.0626], ["N", 0.6667, 0.3333, 0.0626], ["N", 0.8333, 0.6667, 0.0626], ["N", 0.8333, 0.1667, 0.0626], ["Ga", 0.0, 0.5, 0.1004], ["Ga", 0.1667, 0.8333, 0.1004], ["Ga", 0.0, 0.0, 0.1004], ["Ga", 0.1667, 0.3333, 0.1004], ["Ga", 0.3333, 0.6667, 0.1004], ["Ga", 0.3333, 0.1667, 0.1004], ["Ga", 0.5, 0.5, 0.1004], ["Ga", 0.6667, 0.8333, 0.1004], ["Ga", 0.5, 0.0, 0.1004], ["Ga", 0.6667, 0.3333, 0.1004], ["Ga", 0.8333, 0.6667, 0.1004], ["Ga", 0.8333, 0.1667, 0.1004], ["N", 0.1667, 0.6667, 0.1128], ["N", 0.3333, 1.0, 0.1128], ["N", 0.1667, 0.1667, 0.1128], ["N", 0.3333, 0.5, 0.1128], ["N", 0.5, 0.8333, 0.1128], ["N", 0.5, 0.3333, 0.1128], ["N", 0.6667, 0.6667, 0.1128], ["N", 0.8333, 1.0, 0.1128], ["N", 0.6667, 0.1667, 0.1128], ["N", 0.8333, 0.5, 0.1128], ["N", 0.0, 0.8333, 0.1128], ["N", 1.0, 0.3333, 0.1128], ["Ga", 0.1667, 0.6667, 0.1506], ["Ga", 0.3333, 1.0, 0.1506], ["Ga", 0.1667, 0.1667, 0.1506], ["Ga", 0.3333, 0.5, 0.1506], ["Ga", 0.5, 0.8333, 0.1506], ["Ga", 0.5, 0.3333, 0.1506], ["Ga", 0.6667, 0.6667, 0.1506], ["Ga", 0.8333, 1.0, 0.1506], ["Ga", 0.6667, 0.1667, 0.1506], ["Ga", 0.8333, 0.5, 0.1506], ["Ga", 0.0, 0.8333, 0.1506], ["Ga", 1.0, 0.3333, 0.1506], ["N", 0.0, 0.5, 0.1629], ["N", 0.1667, 0.8333, 0.1629], ["N", 0.0, 0.0, 0.1629], ["N", 0.1667, 0.3333, 0.1629], ["N", 0.3333, 0.6667, 0.1629], ["N", 0.3333, 0.1667, 0.1629], ["N", 0.5, 0.5, 0.1629], ["N", 0.6667, 0.8333, 0.1629], ["N", 0.5, 0.0, 0.1629], ["N", 0.6667, 0.3333, 0.1629], ["N", 0.8333, 0.6667, 0.1629], ["N", 0.8333, 0.1667, 0.1629], ["Ga", 0.0, 0.5, 0.2008], ["Ga", 0.1667, 0.8333, 0.2008], ["Ga", 0.0, 0.0, 0.2008], ["Ga", 0.1667, 0.3333, 0.2008], ["Ga", 0.3333, 0.6667, 0.2008], ["Ga", 0.3333, 0.1667, 0.2008], ["Ga", 0.5, 0.5, 0.2008], ["Ga", 0.6667, 0.8333, 0.2008], ["Ga", 0.5, 0.0, 0.2008], ["Ga", 0.6667, 0.3333, 0.2008], ["Ga", 0.8333, 0.6667, 0.2008], ["Ga", 0.8333, 0.1667, 0.2008], ["N", 0.1667, 0.6667, 0.2131], ["N", 0.3333, 1.0, 0.2131], ["N", 0.1667, 0.1667, 0.2131], ["N", 0.3333, 0.5, 0.2131], ["N", 0.5, 0.8333, 0.2131], ["N", 0.5, 0.3333, 0.2131], ["N", 0.6667, 0.6667, 0.2131], ["N", 0.8333, 1.0, 0.2131], ["N", 0.6667, 0.1667, 0.2131], ["N", 0.8333, 0.5, 0.2131], ["N", 0.0, 0.8333, 0.2131], ["N", 1.0, 0.3333, 0.2131], ["H", 0.3333, 1.0, 0.2328], ["H", 0.1667, 0.1667, 0.2328], ["H", 0.3333, 0.5, 0.2328], ["H", 0.5, 0.8333, 0.2328], ["H", 0.6667, 0.6667, 0.2328], ["H", 0.6667, 0.1667, 0.2328], ["H", 0.8333, 0.5, 0.2328], ["H", 0.0, 0.8333, 0.2328], ["H", 1.0, 0.3333, 0.2328], ["O", 0.8205, 0.8847, 0.7345], ["O", 0.0854, 0.1179, 0.7776], ["Sr", 0.6684, 0.7534, 0.5954], ["O", 0.1298, 0.9994, 0.6904], ["Zr", 0.8515, 0.945, 0.8949], ["O", 0.4814, 0.2168, 0.7437], ["O", 0.4602, 0.5262, 0.8605], ["Sr", 0.4002, 0.5314, 0.6698], ["O", 0.4, 0.7378, 0.5765], ["O", 0.7658, 0.5209, 0.733], ["Zr", 0.6596, 0.6578, 0.9423], ["N", 0.7768, 0.098, 0.58], ["O", 0.0943, 0.3566, 0.9134], ["O", 0.4104, 0.5442, 0.7223], ["Sr", 0.8449, 0.6189, 0.8273], ["O", 0.0866, 0.382, 0.8414], ["O", 0.6709, 0.5844, 0.6245], ["Zr", 0.1338, 0.9707, 0.6007], ["N", 0.7235, 0.0189, 0.9052], ["Sr", 0.8867, 0.5766, 0.6011], ["Sr", 0.8286, 0.0659, 0.7602], ["O", 0.4052, 0.1494, 0.801], ["O", 0.6386, 0.4772, 0.9193], ["Zr", 0.0105, 0.8812, 0.9411], ["Sr", 0.6593, 0.6589, 0.7206], ["O", 0.794, 0.1248, 0.688], ["Sr", 0.0582, 0.5161, 0.6555], ["O", 0.4962, 0.5113, 0.9641], ["O", 0.5838, 0.0675, 0.6282], ["Sr", 0.6399, 0.3097, 0.7064], ["O", 0.3648, 0.2236, 0.8829], ["O", 0.3727, 0.8114, 0.921], ["O", 0.2129, 0.9435, 0.7704], ["N", 0.5758, 0.0201, 0.7787], ["Sr", 0.5773, 0.9222, 0.6616], ["O", 0.0465, 0.5187, 0.9635], ["O", 0.1603, 0.8509, 0.9647], ["Sr", 0.3687, 0.8727, 0.6096], ["O", 0.7028, 0.4724, 0.8643], ["N", 0.0193, 0.9004, 0.8242], ["Sr", 0.889, 0.9668, 0.6892], ["O", 0.8829, 0.4306, 0.6919], ["O", 0.0341, 0.013, 0.633], ["N", 0.855, 0.1148, 0.8135], ["Sr", 0.3833, 0.3081, 0.9337], ["O", 0.0733, 0.6145, 0.7425], ["Sr", 0.6549, 0.4095, 0.773], ["O", 0.941, 0.6659, 0.6455], ["O", 0.3068, 0.133, 0.5822], ["Sr", 0.2494, 0.3345, 0.7455], ["O", 0.3091, 0.3692, 0.6347], ["Zr", 0.1737, 0.0455, 0.8014], ["Zr", 0.9512, 0.2834, 0.7065], ["Sr", 0.1565, 0.0072, 0.8759], ["O", 0.657, 0.8318, 0.9615], ["O", 0.5347, 0.11, 0.9276], ["O", 0.4699, 0.9371, 0.9678], ["Zr", 0.0131, 0.1978, 0.9399], ["Zr", 0.6471, 0.0132, 0.9414], ["O", 0.3786, 0.707, 0.6423], ["Sr", 0.5093, 0.8165, 0.8827], ["O", 0.2254, 0.2275, 0.8244], ["N", 0.8412, 0.6798, 0.9614], ["O", 0.8928, 0.7338, 0.6922], ["Sr", 0.2526, 0.566, 0.939], ["N", 0.1347, 0.806, 0.5838], ["O", 0.0337, 0.1758, 0.7224], ["N", 0.1404, 0.7194, 0.6898], ["O", 0.0024, 0.0193, 0.9663], ["Sr", 0.2433, 0.1621, 0.6568], ["O", 0.0075, 0.0069, 0.5779], ["Sr", 0.8416, 0.4738, 0.9418], ["Zr", 0.9896, 0.4572, 0.7682], ["Zr", 0.643, 0.0495, 0.8167], ["O", 0.6298, 0.1656, 0.8462], ["O", 0.5381, 0.6551, 0.9111], ["O", 0.6136, 0.5266, 0.8068], ["Zr", 0.6367, 0.5919, 0.8821], ["O", 0.871, 0.4724, 0.7945], ["Sr", 0.3059, 0.5319, 0.6034], ["O", 0.2368, 0.9495, 0.6377], ["Sr", 0.0085, 0.187, 0.6062], ["O", 0.1375, 0.427, 0.691], ["Sr", 0.4901, 0.3566, 0.6051], ["N", 0.8237, 0.168, 0.9595], ["O", 0.6003, 0.464, 0.679], ["Sr", 0.4852, 0.32, 0.8361], ["N", 0.6816, 0.334, 0.5825], ["Zr", 0.9507, 0.6062, 0.7115], ["O", 0.874, 0.3025, 0.7422], ["O", 0.8144, 0.6978, 0.5752], ["Sr", 0.2182, 0.3358, 0.8728], ["Sr", 0.2739, 0.6518, 0.7191], ["O", 0.4901, 0.525, 0.5781], ["O", 0.8349, 0.7737, 0.9159], ["Sr", 0.4828, 0.6295, 0.8189], ["Zr", 0.7421, 0.6282, 0.6596], ["O", 0.6705, 0.7603, 0.6705], ["Zr", 0.8631, 0.9416, 0.8357], ["N", 0.0325, 0.057, 0.9171], ["N", 0.9643, 0.074, 0.8639], ["Zr", 0.4241, 0.0626, 0.769], ["O", 0.3562, 0.1395, 0.9633], ["N", 0.7544, 0.7822, 0.8637], ["O", 0.5887, 0.8679, 0.833], ["N", 0.1364, 0.413, 0.7803], ["Sr", 0.8724, 0.2401, 0.8633], ["Sr", 0.0643, 0.9641, 0.7371], ["Zr", 0.3375, 0.9513, 0.9395], ["Zr", 0.0946, 0.8355, 0.6672], ["O", 0.1464, 0.359, 0.5766], ["O", 0.9153, 0.3532, 0.6206], ["Zr", 0.7304, 0.2114, 0.6043], ["Sr", 0.585, 0.2457, 0.8891], ["O", 0.1704, 0.9075, 0.9163], ["Zr", 0.0761, 0.2729, 0.8106], ["O", 0.1845, 0.3267, 0.9626]]}, "definitions": "The barrier for holes is the channel's valence edge less the insulator's, and that for electrons is the insulator's conduction edge less the channel's. By our own rule, the glass's valence edge passes over one filled level for every 20 anions, which in oxides usually puts it 0.2 to 0.7 eV under the highest, and with nitrogen can put it further. Its conduction edge passes over up to as many empty levels that are spread over fewer than ten atoms.", "run_times": ["r²SCAN and HSE06 on the channel's crystal (4 atoms): 11 s on 16 vCPUs (Intel Xeon).", "melt, quench and vibrations of the glass with PET-MAD, 6 runs (102 atoms): 795 to 1,786 s each on 4 vCPUs (AMD EPYC, Intel Xeon).", "r²SCAN relaxation of the glass in the DFT code, 6 runs (102 atoms): 245 to 1,471 s each on 16 vCPUs (AMD EPYC, Intel Xeon).", "levels of the glass in the DFT code, once with HSE06 and twice with dielectric-dependent PBE0, 6 runs (102 atoms): 294 to 560 s each on 16 vCPUs (AMD EPYC, Intel Xeon).", "melt and quench of the insulator on the channel with PET-MAD, 10 runs (285 atoms): 606 to 1,648 s each on 16 vCPUs (AMD EPYC, Intel Xeon).", "r²SCAN relaxation of the stack in the DFT code, 10 runs (375 atoms): 519 to 2,625 s each on 16 vCPUs (AMD EPYC, Intel Xeon)."]}